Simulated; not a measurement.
{"formula": "Zr5Zn4In", "space_group": "P4/mmm", "property": "orbital make-up of the electronic states", "method": {"name": "r²SCAN, with Löwdin's projections of the states", "program": "our DFT code", "known_error": "In our tests on 61 crystals, our DFT code and VASP agreed within 0.05 eV on a centre and 1 point on a share nine times in ten, but another choice of orbitals often changes a share by 10 to 60% of itself, and typically moves a centre by 0.1 eV, or by 0.3 for an early metal's d and 0.7 for a metal's p."}, "notes": ["Our DFT code projects the states on free atoms' orbitals, made orthogonal by Löwdin's method, and our own script averages over energy, so counts and shares are approximate.", "A shell's centre is the mean energy of the middle 80% of its filled states, over all its element's atoms, and its marks are the means around their 10% and 90% points. Its count includes its share of the bonds, so a formally empty shell has one too.", "In our tests against measurement (in arXiv:1505.05245 and arXiv:2007.11150), r²SCAN put the d states of Zn and Cd 1.6 to 3.2 eV too high.", "Energies are from the Fermi level, and states are counted down to −17 eV. A shell may have gaps between its marks, so its centre is a mean and needn't be a level. Weight in a distant band can pull a mark far out, and the centre too.", "Densities of states are of both spins, and are converged to about 5%, except beside narrow peaks and in dips. Those at the Fermi level are averaged over about 0.1 eV, so beside a steep edge they take in its tail.", "The rest of the states lies in shells that aren't named, such as most elements' outer s, or in no orbital, as between the atoms. Most metals' empty p shells aren't projected on, so their neighbours' counts and shares take in part of that weight.", "These states are calculated without spin–orbit coupling, which would split In 5p."], "values": {"filled_shells": {"Zr 4d": {"electrons_per_atom": 3.4, "centre_eV": -1.85, "lower_mark_eV": -5.1, "upper_mark_eV": -0.5}, "Zn 3d": {"electrons_per_atom": 9.9, "centre_eV": -7.45, "lower_mark_eV": -7.6, "upper_mark_eV": -7.3}, "In 5s": {"electrons_per_atom": 1.1, "centre_eV": -6.36, "lower_mark_eV": -8.4, "upper_mark_eV": -3.6}, "In 5p": {"electrons_per_atom": 2.4, "centre_eV": -2.89, "lower_mark_eV": -6.5, "upper_mark_eV": -1.0}}, "states_at_the_fermi_level_per_eV_per_atom": 0.41, "mean_states_per_eV_per_atom_in_ranges_from_the_fermi_level": {"−1.5 to 0 eV": 0.72, "−0.3 to 0 eV": 0.3, "0 to 0.3 eV": 0.68, "0 to 1.5 eV": 0.76}, "shares_at_the_fermi_level_percent": {"Zr 4d": 82, "In 5p": 2, "Zn 3d": 1, "In 5s": 1, "the rest": 14}, "states_at_the_fermi_level_per_eV_per_atom_of_its_element": {"Zr 4d": 0.67, "Zn 3d": 0.008, "In 5s": 0.032, "In 5p": 0.087}}, "structure": {"cell": {"a": 3.277, "c": 17.773}, "sites": [["Zr", "1a", 0, 0, 0], ["Zr", "2g", 0, 0, 0.1904], ["Zr", "2g", 0, 0, 0.3843], ["Zn", "2h", 0.5, 0.5, 0.095], ["Zn", "2h", 0.5, 0.5, 0.2854], ["In", "1d", 0.5, 0.5, 0.5]], "relaxed_in": "r²SCAN", "starting_structure": "a calculated one from the Alexandria database"}, "ground_state": {"method": "r²SCAN", "program": "our DFT code", "energy_above_hull_meV_per_atom": 28, "magnetic_order": "none"}, "notes_on_the_results": {"notes": ["Within 1.5 eV of the Fermi level the density of states, per eV and atom and averaged over about 0.1 eV, is highest (1.07) at −1.05 eV. It stays above half of that from −2.58 to −0.38 eV, which reaches beyond those 1.5 eV. Within 1.5 eV of the Fermi level it is lowest (0.29) at −0.20 eV."]}, "run_times": {"this_property": ["Our DFT code, r²SCAN single point with density of states (10 atoms, 363 k-points, 1,600-point k-mesh for the density of states): 21 s on 16 vCPUs (AMD EPYC)."]}}